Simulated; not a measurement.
{"formula": "Sr2Mg3F10", "space_group": "C2/m", "property": "band gap", "method": {"name": "HSE06, without phonons or spin–orbit coupling, but for the values that name the coupling", "program": "dft"}, "notes": ["Coordinates of k are in the reciprocal axes of the conventional cell."], "structure": {"cell": {"a": 18.021, "b": 5.809, "c": 7.476, "beta": 111.17}, "sites": [["Sr", "4i", 0.114, 0, 0.7144], ["Sr", "4i", 0.2196, 0, 0.3238], ["Mg", "4g", 0, 0.2428, 0], ["Mg", "4i", 0.3217, 0, 0.9764], ["Mg", "4i", 0.4248, 0, 0.5429], ["F", "4e", 0.25, 0.25, 0], ["F", "4h", 0, 0.2692, 0.5], ["F", "4i", 0.0105, 0, 0.188], ["F", "4i", 0.2597, 0, 0.707], ["F", "4i", 0.3666, 0, 0.256], ["F", "4i", 0.4808, 0, 0.8173], ["F", "8j", 0.1141, 0.2358, 0.0387], ["F", "8j", 0.1505, 0.256, 0.4734]], "relaxed_in": "r²SCAN", "starting_structure": "a calculated one from the Alexandria database"}, "values": {"band_gap_eV": 9.21, "gap_type": "direct", "valence_top_at": "Γ", "conduction_bottom_at": "Γ", "least_direct_gap_eV": 9.21, "band_gap_with_spin_orbit_eV": 9.21}, "ground_state": {"method": "r²SCAN", "program": "dft", "energy_above_hull_meV_per_atom": 38, "band_gap_eV": 7.91, "magnetic_order": "none"}, "notes_on_the_results": {"notes": ["The valence bands are as high at the zone-boundary point k = (1, 0, 0), to within 0.01 eV.", "Spin–orbit coupling doesn't change the gap in r²SCAN on this structure, and so is taken not to change HSE06's."], "on_the_method": {"known_error": "In our tests on 19 halides to which it gave over 6 eV, HSE06 was 2 eV narrower than the measured gap on average."}}, "run_times": {"this_property": ["HSE06 single point with band energies (30 atoms, 16 k-points, bands at 3 k-points): 26 s on 16 vCPUs (AMD EPYC).", "r²SCAN+SOC single point with band energies (30 atoms, 36 k-points, with a search for the band edges over many further k-points): 29 s on 16 vCPUs (AMD EPYC).", "Together these used 15 vCPU-minutes.", "Of these, the runs added for a study of the band edges with spin–orbit coupling (methods run: r²SCAN+SOC) used 7.7 vCPU-minutes.", "A calculation may also rest on runs that weren't added for it."]}}